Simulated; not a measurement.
{"formula": "Si2SeS3", "space_group": "Cm", "property": "surface energy and band edges", "of": {"face": "(2 0 -1)", "terminations": ["S, with Se at 1.10 Å beneath it as cut", "S, with S at 1.18 Å and 2 Si at 1.59 Å beneath it as cut"]}, "method": {"name": "r²SCAN+rVV10 on a slab, with HSE06 for the band edges that are marked so", "program": "dft", "known_error": "In our tests on ten faces, ionisation energies were on average 0.4 eV off in HSE06 and 0.8 in r²SCAN, and up to 1.1 and 1.7 too low (MgO), and seven faces' affinities 0.3 and 0.4 eV off on average, and up to 0.9 and 1.2; the surface energy is untested."}, "notes": ["Layers, chains or molecules can stay where the learned potential left them, with forces under the limit, so the outer atoms' moves are unsure.", "The cut breaks no bond between nearest neighbours.", "The slab's two sides differ, so its energy and stress are their means, and any pair of numbers is in the order of the terminations.", "The slab is bare and stoichiometric. A learned potential (PET-OMat) chose its cut and starting positions, from which r²SCAN+rVV10 relaxed it, with its middle held. A reconstruction may have been missed.", "The remaining notes are on the crystal's structure and ground state.", "The gap in r²SCAN+rVV10 is typically 20 to 30% too narrow, by our tests."], "values": {"mean_surface_energy_J_per_m2": 0.11, "ionisation_energy_eV": [6.19, 6.36], "electron_affinity_eV": [3.4, 3.57], "ionisation_energy_hse06_eV": [6.6, 6.78], "electron_affinity_hse06_eV": [3.11, 3.29], "mean_tensile_surface_stress_averaged_over_directions_N_per_m": -0.1, "outer_atoms_move_out_from_slab_middle_A": [{"S": 0.04}, {"S": 0.03}]}, "structure": {"cell": {"a": 11.173, "b": 5.597, "c": 5.618, "beta": 119.97}, "sites": [["Si", "4b", 0, 0.2472, 0], ["Se", "2a", 0.3722, 0, 0.6461], ["S", "2a", 0.1181, 0, 0.9115], ["S", "2a", 0.6164, 0, 0.3186], ["S", "2a", 0.8865, 0, 0.1012]], "relaxed_in": "r²SCAN+rVV10", "starting_structure": "a calculated one from the Open Quantum Materials Database", "slab": {"atoms": 30, "thickness_A": 24.3, "surface_cell": {"a": 5.6, "b": 6.26, "gamma": 63.5}}}, "ground_state": {"method": "r²SCAN+rVV10", "program": "dft", "energy_above_hull_meV_per_atom": 13, "magnetic_order": "none"}, "run_times": {"this_property": ["The learned potential PET-OMat, first guess at the structure, which DFT may not use (6 atoms): 10 s on 4 vCPUs (AMD EPYC).", "The learned potential PET-OMat, screening and relaxations of candidate slabs, 5 runs (at most 128 atoms): from 25 s (1 face) to 4.2 min (13 faces) on 16 vCPUs, summing to 7.4 min.", "r²SCAN+rVV10 single point, 9 runs (cell with vacuum): from 13 s (30 atoms, 16 k-points) to 24 s (42 atoms, 8 k-points) on 16 vCPUs (AMD EPYC), summing to 2.5 min.", "r²SCAN+rVV10 single point, 7 runs: from 9 s (6 atoms, 80 k-points) to 21 s (18 atoms, 16 k-points, cell with vacuum) on 4 vCPUs (AMD EPYC), summing to 81 s.", "r²SCAN+rVV10 relaxation in a fixed cell, 4 runs (9 k-points, cell with vacuum): from 16 s (18 atoms, 5 steps) to 28 s (42 atoms, 5 steps) on 16 vCPUs (AMD EPYC), summing to 89 s.", "r²SCAN+rVV10 single point with band energies, 2 runs (cell with vacuum): 37 s (30 atoms, 16 k-points, bands at 26 k-points) and 50 s (42 atoms, 8 k-points, bands at 18 k-points) on 16 vCPUs (AMD EPYC).", "r²SCAN+rVV10 single point with band energies, 2 runs (6 atoms, bands at 1 k-point): 7 s (4×4×4 k-mesh) and 7 s (48 k-points) on 4 vCPUs (AMD EPYC).", "HSE06 single point with band energies (6 atoms, 4×4×4 k-mesh, bands at 2 k-points): 14 s on 16 vCPUs (AMD EPYC).", "HSE06 single point, 2 runs (9 k-points, cell with vacuum): 20 s (18 atoms) and 55 s (30 atoms) on 16 vCPUs (AMD EPYC).", "Together these used 3.9 vCPU-hours.", "These runs were for 5 cuts of its faces together."]}}